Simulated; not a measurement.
{"formula": "CuNiF6", "space_group": "R-3", "property": "orbital make-up of the electronic states", "method": {"name": "r²SCAN+U (U = 2.4 eV on Ni), with Löwdin's projections of the states", "program": "our DFT code", "known_error": "In our tests on eleven compounds of Cr to Ni, VASP's U, which acts on other orbitals than our DFT code's, gave the d states 1 to 9 points more of the valence edge, in one made the lowest empty state another band's, and moved the d states' centre up by up to 0.4 eV and the anion's p down by up to 0.6 in the five where those were compared, while another choice of orbitals often changes a share by 10 to 60% of itself."}, "notes": ["Our DFT code projects the states on free atoms' orbitals, made orthogonal by Löwdin's method, and our own script averages over energy, so counts and shares are approximate.", "A shell's centre is the mean energy of the middle 80% of its filled states, over all its element's atoms, and its marks are the means around their 10% and 90% points. Its count includes its share of the bonds, so a formally empty shell has one too.", "What a shell has below the lowest energy that is counted, as in the 2s bands of N, O and F, is left out, so its count can be short.", "Energies are from the valence-band top, and states are counted down to −12 eV. A shell may have gaps between its marks, so its centre is a mean and needn't be a level. Weight in a distant band can pull a mark far out, and the centre too.", "The U lowers the filled states of the shell that it acts on and raises the empty ones, so these figures depend on its size.", "The shares of the highest filled and the lowest empty state are means over any states that are degenerate with them. Those within 0.3 eV can differ, since a flatter band nearby can outweigh that state.", "The rest of the states lies in shells that aren't named, such as most elements' outer s, or in no orbital, as between the atoms. Most metals' empty p shells aren't projected on, so their neighbours' counts and shares take in part of that weight.", "The remaining notes are on the crystal's structure and ground state.", "r²SCAN+U can choose the wrong magnetic order, or give one to a crystal that really has none."], "caution": "The crystal's structure or ground state is in some doubt; see the notes after the results.", "structure": {"cell": {"a": 4.894, "c": 12.991}, "sites": [["Cu", "3a", 0, 0, 0], ["Ni", "3b", 0, 0, 0.5], ["F", "18f", -0.0011, 0.3725, 0.2499]], "relaxed_in": "r²SCAN+U (U = 2.4 eV on Ni)", "starting_structure": "a calculated one from the Materials Cloud three-dimensional crystals database, as copied in the data set Massive Atomic Diversity"}, "values": {"filled_shells": {"Cu 3d": {"electrons_per_atom": 8.7, "centre_eV": -3.01, "lower_mark_eV": -5.4, "upper_mark_eV": -0.6}, "Ni 3d": {"electrons_per_atom": 7.6, "centre_eV": -4.22, "lower_mark_eV": -6.5, "upper_mark_eV": -0.9}, "F 2p": {"electrons_per_atom": 5.6, "centre_eV": -1.93, "lower_mark_eV": -4.8, "upper_mark_eV": -0.3}}, "shares_within_0.3_eV_of_the_valence_band_top_percent": {"F 2p": 76, "Cu 3d": 14, "Ni 3d": 9, "the rest": 1}, "shares_within_0.3_eV_of_the_conduction_band_bottom_percent": {"Ni 3d": 82, "F 2p": 18}, "shares_of_the_highest_filled_state_percent": {"F 2p": 75, "Cu 3d": 23, "the rest": 1}, "shares_of_the_lowest_empty_state_percent": {"Ni 3d": 85, "F 2p": 14, "Cu 3d": 1}, "other_spins_edge_below_the_valence_band_top_eV": 0.12, "other_spins_edge_above_the_conduction_band_bottom_eV": 0.33, "top_and_bottom_have_opposite_spins": false}, "ground_state": {"method": "r²SCAN+U", "program": "our DFT code", "energy_above_hull_meV_per_atom": 21, "magnetic_order": "ferrimagnetic", "kind_of_order_is_decided_in_this_method": false}, "notes_on_the_results": {"notes": ["The remaining notes are on the crystal's structure and ground state.", "The electrons with a U may settle in several states, and this is the lowest that a search found in this cell.", "The crystal has moments on Cu, which has no U, and in our tests on such compounds the gap in r²SCAN+U was typically a third of HSE06's."]}, "run_times": {"this_property": ["Our DFT code, r²SCAN+U single point with density of states (8 atoms, 6×6×6 k-mesh, 14×14×14 k-mesh for the density of states, spin-polarised): 23 s on 16 vCPUs (Intel Xeon)."]}}